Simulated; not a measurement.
{"formula": "Na4MnSc3Te8", "space_group": "R-3m", "property": "magnetic ground state among collinear orders", "method": {"name": "r²SCAN+rVV10", "program": "dft", "known_error": "On metals of V to Ni other than oxides and halides in our tests, it told rightly whether a magnet has a net moment or is an antiferromagnet in 82 of 96, made strong magnets' net moments 14% too large on average, and gave moments to 13 of 22 that have no magnetic order. Its competing phases and elements may have used any of our builds. Put on one zero, their energies agreed within 0.13 meV per atom in nine of ten, but about one magnetic run in fifty ended in another state."}, "notes": ["The moments are spins alone, and a site's is that within a sphere whose radius is about 0.4 of its atom's shortest bond.", "A label such as Te2 counts that element's sites, in the structure's order.", "The values with spin–orbit coupling rest on a further run, with no atom moved and the spins started along c. All the others leave it out.", "The polarisation is averaged over about 0.1 eV.", "Moments that are too large can reverse the polarisation's sign, as they do in iron.", "In our tests, without rVV10, r²SCAN made most magnetic metals' net moments too large, a few by over half. A weak moment can be several times too large, and even a large one may not be real."], "caution": "Some of these results are doubtful; see the notes after them.", "structure": {"cell": {"a": 8.354, "c": 22.276}, "sites": [["Na", "3a", 0, 0, 0], ["Na", "9e", 0.5, 0, 0], ["Mn", "3b", 0, 0, 0.5], ["Sc", "9d", 0.5, 0, 0.5], ["Te", "6c", 0, 0, 0.2414], ["Te", "18h", 0.164, 0.836, 0.573]], "relaxed_in": "r²SCAN+rVV10", "starting_structure": "a calculated one from the Alexandria database"}, "values": {"magnetic_order": "ferromagnetic", "kind_of_order_is_decided_in_this_method": true, "net_moment_μB_per_formula_unit": 4.05, "magnetisation_T": 0.11, "site_moments_μB": {"Mn": 4.22, "Te2": -0.05}, "spin_polarisation_at_fermi_level_percent": 73, "with_spin_orbit": {"sizes_of_spin_moments_μB": {"Mn": 4.25}, "net_spin_moment_μB_per_formula_unit": 4.18}, "without_it_on_the_same_k_points": {"sizes_of_spin_moments_μB": {"Mn": 4.23}, "net_spin_moment_μB_per_formula_unit": 4.11}, "list_of_orders": [{"order": "parallel spins", "energy_meV_per_magnetic_atom": 0}, {"order": "spins opposed in none of the Mn–Mn pairs at 8.35 Å and all at 8.85 Å", "energy_meV_per_magnetic_atom": 14.1}, {"order": "spins opposed in 1/3 of the Mn–Mn pairs at 8.35 Å and 1/6 at 8.85 Å", "energy_meV_per_magnetic_atom": 31}, {"order": "spins opposed in 2/3 of the Mn–Mn pairs at 8.35 Å and 1/3 at 8.85 Å", "energy_meV_per_magnetic_atom": 64}]}, "ground_state": {"method": "r²SCAN+rVV10", "program": "dft", "energy_above_hull_meV_per_atom": 20}, "notes_on_the_results": {"notes": ["By their coarse meshes of k-points, the list's energies can be several meV off.", "This is the lowest state found from seven collinear starts. The list's distances and energies, per Mn, are from rougher runs with fewer k-points, on the structure relaxed from parallel spins. With the full k-points, and relaxed only where that promised a gain, the best other state lies 10.2 meV per Mn higher. The list leaves out further states, from +79 up.", "The ground state's Fermi level lies about 0.4 eV below a gap of about 0.7 eV, with 1 hole between them for every 16 atoms. It isn't a half-metal: the minority spin has a gap of 1.01 eV, but the Fermi level lies 0.09 eV below it."]}}